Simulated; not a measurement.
{"fragment": "RuOF", "formula": "RuOF", "covered_by": "I*, 6 in the cell, or 5.9 a nm²", "face": "Ru(0001)", "about": "Part of a network of reactions for the thermal atomic layer deposition of Ru on itself. The slab was cut from the crystal at rev-vdW-DF2's lattice (a = 2.711, c = 4.276 Å), and is 6.4 Å thick, with its lowest 50% of atoms held. In rev-vdW-DF2's tests of this slab with Cl, CO and an adatom, a finer k-mesh than the energies' moved an energy of adsorption by up to 0.01 eV (0.5%), a wider cell (where the site was the same) by 0.01 eV (0.6%), and more held layers by 0.07 eV (3.3%), where the percentages are of those energies' mean size.", "method": "Plane-wave PAW DFT in our DFT code. rev-vdW-DF2 made the structures and vibrations, from starts that learned potentials proposed, and r²SCAN+rVV10, optB88-vdW and RPBE are single points on those structures. optB88-vdW is close kin to rev-vdW-DF2, so their agreement shows little. RPBE has no dispersion, so it binds large fragments too weakly, to the slab and to each other. A star marks what is adsorbed. Energies are electronic, with no zero-point energy unless they say so. PET-MAD ran with D3 dispersion. The slab is Ru64, with its lowest 32 atoms held, in a cell of 1.02 nm² by 22.5 Å, with a dipole correction. Its k-mesh is 2×2 shifted for structures and 3×3 shifted for energies, which are extrapolated from a Gaussian smearing of 0.2 eV. Each energy had a search for lower electronic states. rev-vdW-DF2's also tested for a magnet, and the other methods have spin only where it found one. In a bond or a structure the slab's atoms are marked (s) and the layer's (l), and z is from the slab's highest atom under the layer alone. Atoms count as bonded within 1.22 times the sum of their covalent radii plus 0.1 Å, and hollows of different stacking aren't told apart. Wavenumbers are with the slab held still, so by the reduced mass the stretch of a bond to one of its atoms is too low, by up to about half where that atom is much the lighter. The layer is held still too, so the stretch of a heavy atom's bond to one of its light atoms can be several times too low. The layer's copies are spectators, and whatever the equation names is added to them. Every structure has that same count, which stay whole on the slab but are arranged anew, and its energy is taken against the layer alone, as its own search arranged it, which needn't be the lowest way. What is added can squeeze the spectators into the rest of a small cell, which can cost more than on a wide face at this coverage. Only a metal atom that is added, bare or in a complex, may bond to spectators, and not if one of its ligands is their like. Any other bond to one counts as another species, and so as another step. Whether such a layer would form, or last at a process's temperature, isn't tested here.", "the_layer_alone_in_rev-vdW-DF2": {"copies_by_their_bonds": {"I to 3 Ru": 6}}, "known_errors": ["Against 9 binding energies of H, O and small molecules on Ru, Rh and Ir, derived from measurements, the mean absolute error was 0.33 eV (29% of the mean size) in rev-vdW-DF2, 0.49 (43%) in r²SCAN+rVV10, 0.33 (29%) in optB88-vdW and 0.29 (25%) in RPBE. In rev-vdW-DF2, all of them were too strong. RPBE's error is mostly that of NH₃ and two alkanes, which it binds too weakly or not at all. In rev-vdW-DF2, 7 differences between them of over 0.2 eV (0.61 on average) were 25% off, and 100% had the right sign. So rev-vdW-DF2 missed our pass mark (0.2 eV and 25%, with differences under 50% off and 85% right in sign). Trends between faces are barely tested. No measured case had a halogen, a precursor or a large ligand, or was on Mo or a compound.", "In all 26 whole reactions that were checked against tabulated enthalpies (of metal halides, carbonyls and RuO₄), all four methods put the way from the gaseous precursor to the film too far uphill, by a mean 1.6 to 1.9 eV a molecule (47% to 57% of the mean size). Their spread doesn't show this error, and how it's shared among the steps is unknown.", "That check is of clean faces. Among spectators only two values were checked, water's binding among O on Ru and CO's barrier to burning among O on Rh (with 0.44 of a layer, against the measured 0.5), and the mean absolute error was 0.18 eV (20% of the mean size) in rev-vdW-DF2, 0.33 (37%) in r²SCAN+rVV10, 0.18 (21%) in optB88-vdW and 0.27 (30%) in RPBE. These are too few for a pass.", "A lower arrangement may exist. A fragment that is no step's reactant has seldom had such a start.", "Of 161 random states and tops on covered faces, a search twice as long from another seed found one lower by over 0.1 eV for 29 (18%), by 1.12 eV at most, and only a higher one for 25. It found one for 1 of the 2 that had none.", "In 14 random cases with no spin in the narrower cells, VASP's r²SCAN+rVV10 gave the saddles' heights over their two ends within 0.008 eV of this program's on average (1.0% of their mean size), and 0.04 eV at worst."], "search": "The learned potential PET-MAD relaxed 56 starts, and then 48 changes to the lowest. Some were set aside, as two spectators came within bonding distance (1 start). Another learned potential relaxed the lowest again. DFT relaxed 5 of the proposed structures.", "reaction": "RuOF(g) → RuOF*", "its_energy_eV": {"covered": {"rev-vdW-DF2": -4.02, "r²SCAN+rVV10": -4.26, "optB88-vdW": -3.97, "RPBE": -2.69, "range": "1.57 eV, 42% of their mean size (0.29 eV without RPBE)", "signs": "agree"}, "clean": {"rev-vdW-DF2": -4.97, "r²SCAN+rVV10": -5.29, "optB88-vdW": -4.9, "RPBE": -3.94}}, "rise_from_the_clean_face_eV": {"rev-vdW-DF2": 0.95, "r²SCAN+rVV10": 1.03, "optB88-vdW": 0.93, "RPBE": 1.24, "range": "0.31 eV, 30% of their mean size (0.10 eV without RPBE)", "signs": "agree"}, "in_rev-vdW-DF2": {"bonded": "Ru to 3 Ru; O to 1 Ru; Ru to a spectator's I", "bonded_on_the_clean_face": "Ru to 3 Ru; O to 1 Ru", "bonds_to_the_slab_Å": {"Ru1–Ru(s)": [2.3, 2.62, 2.7], "O3–Ru(s)": [1.92]}, "own_bonds_Å": {"Ru1–F2": 1.95, "Ru1–O3": 1.89}, "bader_charge_e": -0.62, "bader_charges_e": {"Ru1": 0.78, "F2": -0.62, "O3": -0.78}, "work_function_eV": {"the_layer_alone": 4.43, "with_it": 5.1}, "wavenumbers_cm-1": "53 100 128 149 182 201 472 518 597", "to_the_nearest_spectators_Å": ["Ru1–I(l) 2.78", "Ru1–I(l) 3.33", "O3–I(l) 3.51"], "structure_Å": "Ru1 0.00 0.00 1.94; F2 0.66 0.09 3.77; O3 0.07 1.89 1.92; Ru(s) -1.75 -0.55 0.08; Ru(s) 1.12 -0.55 0.01; Ru(s) -0.29 1.89 0.04; I(l) -0.24 -2.68 2.64; I(l) -3.30 -0.15 2.36; I(l) -2.94 3.68 2.23"}, "notes": ["Each method takes the free molecule at its own lowest spin, with 1 unpaired electron in rev-vdW-DF2, but 3 in r²SCAN+rVV10. On the surface they all began from rev-vdW-DF2's spin, so one that favours another may bind it too weakly, by up to several tenths of an eV."], "run_times": ["a search for a fragment's layers with the learned potential PET-MAD (74 atoms): 681 s on 16 vCPUs (AMD EPYC).", "anneals by molecular dynamics, and relaxations with a learned potential, and not DFT (70 atoms): 118 s on one shared H100.", "relaxations with a learned potential, and not DFT, 2 runs (70 to 73 atoms): 1 to 2 s each on one shared H100.", "rev-vdW-DF2 relaxation of a slab in our DFT code, 9 runs (70 to 73 atoms): 32 to 1,034 s each on 16 vCPUs (AMD EPYC, Intel Xeon).", "rev-vdW-DF2 single point on a slab in our DFT code, with a search for lower electronic states, 3 runs (70 to 73 atoms): 19 to 296 s each on 16 vCPUs (AMD EPYC).", "a search for a fragment's poses with the learned potential PET-MAD (67 atoms): 447 s on 16 vCPUs (AMD EPYC).", "a search for a fragment's poses among spectators with the learned potential PET-MAD (73 atoms): 247 s on 16 vCPUs (AMD EPYC).", "r²SCAN+rVV10 single point on a slab in our DFT code, with a search for lower electronic states, 2 runs (70 to 73 atoms): 115 to 380 s each on 16 vCPUs (AMD EPYC, Intel Xeon).", "optB88-vdW single point on a slab in our DFT code, with a search for lower electronic states, 2 runs (70 to 73 atoms): 55 to 56 s each on 16 vCPUs (AMD EPYC).", "RPBE single point on a slab in our DFT code, with a search for lower electronic states, 2 runs (70 to 73 atoms): 43 to 169 s each on 16 vCPUs (AMD EPYC, Intel Xeon).", "rev-vdW-DF2 force constants of an adsorbate by finite differences in our DFT code (73 atoms): 245 s on 16 vCPUs (AMD EPYC)."]}